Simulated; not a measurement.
{"formula": "SrIn", "space_group": "Fdd2", "property": "phonon-limited electrical resistivity", "method": {"name": "An attempt at harmonic phonons and their coupling to the electrons by linear response in r²SCAN, without spin–orbit coupling, and then at the Boltzmann equation, whose result our own script scales to the converged plasma energy", "program": "dft", "known_error": "In our tests it gave 0.35 to 1.6 times the measured resistivities of 37 compounds, and typically 0.85 times. Those runs had passed the checks that this one failed."}, "notes": ["The DFT code relaxed the crystal again in r²SCAN, where its volume is the same. Linear response gave its harmonic phonons and their coupling to the electrons, on a mesh that stands for a supercell 18 Å wide. The electrons' smearing of 0.4 eV, with which the phonons were calculated, can hide a weak charge-density wave. For the sums over the Fermi surface, the phonons and their coupling were interpolated onto a much denser mesh."], "caution": "Some of these results are doubtful; see the notes after them.", "structure": {"cell": {"a": 10.087, "b": 25.97, "c": 8.411}, "sites": [["Sr", "16b", 0.101, 0.0701, 0], ["Sr", "16b", 0.1047, 0.3266, 0.7647], ["In", "16b", 0.1193, 0.2129, 0.962], ["In", "16b", 0.1247, 0.4648, 0.8014]], "relaxed_in": "r²SCAN", "starting_structure": "a calculated one from the Materials Project"}, "values": {"resistivity_300K_microohm_cm": null}, "ground_state": {"method": "r²SCAN", "program": "dft", "energy_above_hull_meV_per_atom": 0, "magnetic_order": "none"}, "notes_on_the_results": {"notes": ["No value is given. It is a semimetal or a poor metal, with a plasma energy of 0.9 eV in r²SCAN, whose few carriers depend too much on the functional and the mesh.", "The run's numbers follow all the same. They may be far off.", "By the Boltzmann equation, phonons give a perfect crystal 213 μΩ cm at 300 K, as the inverse of its mean conductivity. It is 131 along a, 233 along b and 463 along c.", "Carriers, in r²SCAN: a plasma energy of 0.87 eV, 0.17 states per eV per atom at the Fermi level, and a root mean square speed of 0.24 × 10⁶ m/s. The plasma energy is a root mean square over directions. It is 1.11 along a, 0.790 along b and 0.654 along c.", "Scattering: λ = 0.17, and λ_tr = 0.16 with each collision counted by how much it turns the current. Half of λ_tr comes from phonons under 9.0 meV. The lifetime, by Drude's formula, is 30.2 fs.", "In μΩ cm, the resistivity is 1207 λ_tr over the square of the plasma energy in eV, times 0.99 for how fully 300 K excites the phonons, and times 0.87 for the rest: the current favours the states that scatter least, and the bands change within kT of the Fermi level. With only the temperature and the phonons' excitation changed, as in Ziman's formula, it rises by 0.341% per K at 300 K, and falls to 46.9 μΩ cm at 77 K, where that formula errs high. Half of the resistivity at 77 K comes from phonons under 8.4 meV.", "The mean free path, weighted by the current, is 10.8 nm. A square wire 8 nm wide along a, the best of three directions at right angles, would have 254 μΩ cm, if its walls scatter every electron diffusely. Wires in other directions may differ: in our two tests on cubic metals, they gave up to 7% more in NiAl, and about twice as much in ReO₃.", "By Drude's formula, the resistivity is scaled from the plasma energy on the Fermi surface's mesh to the converged one. The mean free path isn't scaled, and its change with the mesh isn't given. With an eighth of the points on the mesh for the Fermi surface, the resistivity comes out 9% lower, and changes by up to 31% along single directions, and the wire's differs by 22%. That is usually mostly the coarser mesh's own error, and no error bar. The full mesh's density of states is within 3% of the converged one. The phonons' own mesh wasn't refined. The phonons were calculated directly at none of the wavevectors that would double the primitive cell, so an instability there could be missed.", "The remaining notes are on the crystal's structure and ground state.", "The ground state's bands, in r²SCAN, touch or overlap only slightly, and that functional can close a real gap."]}, "run_times": {"this_property": ["r²SCAN single point, 2 runs (16 atoms): 15 s (25 k-points) and 61 s (189 k-points) on 4 vCPUs.", "r²SCAN relaxation (16 atoms, 72 k-points, 2 steps): 32 s on 4 vCPUs (Intel Xeon 6975P-C).", "r²SCAN DFPT electron–phonon coupling with its ground state, Boltzmann resistivity and Eliashberg equations (16 atoms, 72 k-points, 9-point q-mesh, 1,944-point fine k- and q-mesh): 4.5 h on 60 vCPUs (AMD EPYC).", "Together these used 269 vCPU-hours."]}}